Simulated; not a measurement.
{"formula": "Sr2GdCu2GaO7", "space_group": "Ima2", "property": "altermagnetism and spin splitting", "method": {"name": "r²SCAN+U (U = 3 eV on Cu)", "program": "dft", "known_error": "Its classing of a given order agreed with a second analysis for all 137 antiferromagnets in our tests, and r²SCAN overstated the largest splitting by 40% in the one metal that we set against photoemission (Yang et al., arXiv:2405.12575)."}, "notes": ["These values belong to the calculated collinear order, which may well not be the real one, and another order would have others.", "A mean splitting is over a k-mesh with points where symmetry allows no splitting, which in our tests made it typically 5% too low, and can hide most of a small one.", "The remaining notes are on the crystal's structure and ground state.", "In our tests on ten oxides and oxychlorides of divalent Cu, the gap in r²SCAN with a U missed measured ones by 0.4 eV on average, and was from 1.0 too narrow to 0.4 too wide.", "r²SCAN+U can choose the wrong magnetic order, or give one to a crystal that really has none."], "caution": "The crystal's structure or ground state is in some doubt; see the notes after the results.", "structure": {"cell": {"a": 22.869, "b": 5.505, "c": 5.407}, "sites": [["Sr", "8c", 0.1512, 0.0163, 0], ["Gd", "4a", 0, 0, -0.0032], ["Cu", "8c", 0.0742, 0.5008, -0.0034], ["Ga", "4b", 0.25, 0.5704, 0.0376], ["O", "4b", 0.25, 0.6209, 0.3848], ["O", "8c", 0.0633, 0.2472, 0.749], ["O", "8c", 0.066, 0.7516, 0.2447], ["O", "8c", 0.1765, 0.0447, 0.4732]], "relaxed_in": "r²SCAN+U (U = 3 eV on Cu)", "starting_structure": "a calculated one from the Open Quantum Materials Database"}, "values": {"is_altermagnet": true, "largest_spin_moment_within_a_sphere_μB": 6.88, "wave_type": "d", "mean_splitting_in_the_top_1_eV_of_filled_states_eV": 0.007, "mean_splitting_in_the_bottom_1_eV_of_empty_states_eV": 0.001, "largest_splitting_in_those_filled_states_eV": 0.038, "is_clearly_below_other_sorts_of_order": false, "best_other_order_less_best_altermagnet_meV_per_magnetic_atom": 0.0}, "ground_state": {"method": "r²SCAN+U", "program": "dft", "energy_above_hull_meV_per_atom": 0, "magnetic_order": "antiferromagnetic", "kind_of_order_is_decided_in_this_method": false}, "notes_on_the_results": {"notes": ["In the calculated order, Cu spins are opposed in all of the Cu–Cu pairs at 3.39 Å and in all at 3.86 Å. In the calculated order, Gd spins are opposed in all of the Gd–Gd pairs at 3.86 Å and in none at 5.41 Å. The real crystal's pattern can be another.", "It is an altermagnet, of d-wave type. No translation or inversion takes one spin's atoms to the other's, but a glide reflection does. So the two spins' bands are split, with a sign that changes across two surfaces through Γ. Of the orders that were searched, the best that isn't an altermagnet lies within 0.5 meV per Gd or Cu atom of it, which is too close to rank. An order that alternates from cell to cell is no altermagnet. For each of the 5 distinct ways to double the cell, the one that is most like this order was also run, with no atom moved from this order's own relaxed structure. The lowest of those, which alternates across the (100) planes, lies within 0.5 meV per Gd or Cu atom of it, which is too close to rank. The energy that is given for the best other order counts the lowest of the doubled cells too.", "The splittings leave out spin–orbit coupling, and are between each band and the same band of the other spin at its k-point. The largest splitting found in the top 1 eV of the filled states is 0.038 eV, between −0.83 and −0.79 eV from the valence top, at a point near k = (1, 0.38, 0.3). Bands are paired in order of energy, which understates a splitting where they cross. Here k is in the reciprocal axes of the conventional cell.", "The remaining notes are on the crystal's structure and ground state.", "The magnetic order is undecided, since the lowest states are too close to rank with confidence.", "In rougher runs, whose k-points may differ, another magnetic order has nearly the lowest one's energy, and a gap in r²SCAN+U that is about 0.3 eV narrower."]}, "run_times": {"this_property": ["r²SCAN+U single point, 6 runs (spin-polarised): from 52 s (26 atoms, 72 k-points) to 93 s (52 atoms, 36 k-points) on 16 vCPUs (AMD EPYC), summing to 7.6 min."]}}